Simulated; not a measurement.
{"formula": "KMn2O4", "space_group": "P-1", "property": "magnetic ordering temperature, exchange couplings and magnons", "method": {"name": "r²SCAN+U (U = 1.7 eV on Mn) fit to collinear orders' energies, with a classical Monte Carlo", "program": "The DFT code and UppASD 6.0.2", "known_error": "On oxides and fluorides with a U it was mostly too low, and came within a quarter of the measured ordering temperature for 7 of 9 in our first test but only 1 of 11 in a second, where it gave 0.1 to 2 times the measured one, and it was far too high for a ferromagnetic iodide."}, "notes": ["The couplings are from the energies of collinear orders, with the relaxed crystal held. 30 runs were made, in cells of up to 28 atoms. The k-meshes have 60 to 192 points.", "The Curie–Weiss temperature is much rougher than an ordering temperature, and can have the wrong sign where couplings compete.", "A coupling's neighbours are the number of such pairs that an atom of its first site has, on average.", "With a U the couplings and magnons may still be too strong. Classical spins order too low, which can hide that in the temperature.", "An element's sites are numbered as they come in the structure.", "The remaining notes are on the crystal's structure and ground state.", "In our tests on oxides, the gap in r²SCAN with a U missed measured ones by 0.5 eV on average, and was about as often too wide as too narrow.", "r²SCAN+U can choose the wrong magnetic order, or give one to a crystal that really has none."], "caution": "Some of these results are doubtful; see the notes after them.", "structure": {"cell": {"a": 2.98, "b": 5.064, "c": 6.5, "alpha": 104.96, "beta": 91.25, "gamma": 93.48}, "sites": [["K", "1a", 0, 0, 0], ["Mn", "1f", 0.5, 0, 0.5], ["Mn", "1g", 0, 0.5, 0.5], ["O", "2i", 0.0251, 0.2081, 0.6545], ["O", "2i", 0.4653, 0.7408, 0.6638]], "relaxed_in": "r²SCAN+U (U = 1.7 eV on Mn)", "starting_structure": "a calculated one from the Materials Project"}, "values": {"neel_temperature_K": 61, "mean_field_temperature_K": 188, "curie_weiss_temperature_K": -20, "model_keeps_the_order": true, "magnon_bandwidth_meV": 40, "fastest_magnon_speed_km_per_s": 3.4, "mean_spins_with_what_they_induce_μB": {"Mn1": 3.0, "Mn2": 4.0}, "chief_couplings": [{"pair": "Mn1–Mn2", "distance_Å": 2.86, "neighbours": 2, "spins": "opposed", "J_meV": -12.5}, {"pair": "Mn1–Mn2", "distance_Å": 3.02, "neighbours": 2, "spins": "parallel", "J_meV": 12.6}, {"pair": "Mn1–Mn2", "distance_Å": 5.0, "neighbours": 2, "spins": "parallel", "J_meV": -0.3}, {"pair": "Mn1–Mn1", "distance_Å": 2.98, "neighbours": 2, "spins": "opposed", "J_meV": 10.4}, {"pair": "Mn1–Mn1", "distance_Å": 5.06, "neighbours": 2, "spins": "opposed", "J_meV": 0.8}, {"pair": "Mn1–Mn1", "distance_Å": 5.96, "neighbours": 2, "spins": "parallel", "J_meV": -0.9}, {"pair": "Mn1–Mn1", "distance_Å": 6.03, "neighbours": 2, "spins": "parallel", "J_meV": -0.8}, {"pair": "Mn2–Mn2", "distance_Å": 2.98, "neighbours": 2, "spins": "opposed", "J_meV": -9.4}, {"pair": "Mn2–Mn2", "distance_Å": 5.06, "neighbours": 2, "spins": "opposed", "J_meV": 1.0}, {"pair": "Mn2–Mn2", "distance_Å": 5.72, "neighbours": 2, "spins": "parallel", "J_meV": -1.3}, {"pair": "Mn2–Mn2", "distance_Å": 6.03, "neighbours": 2, "spins": "parallel", "J_meV": 0.8}]}, "ground_state": {"method": "r²SCAN+U", "program": "dft", "energy_above_hull_meV_per_atom": 33, "magnetic_order": "antiferromagnetic"}, "notes_on_the_results": {"notes": ["They are fitted to E = −Σ J e·e over pairs of unit vectors, so a positive J favours parallel spins. There are 16 couplings, out to 6.5 Å, which take in those of longer bonds. Of the couplings, 5 are too small to tell from none, and taken as none. The fit has no separate term for one bond within that reach, at 6.50 Å, so its coupling is either missing or taken in by others. The fit misses the energies by 0.23 meV per spin, where those energies span 50 meV per spin.", "All of one atom's couplings add up to: Mn1 +23.8, Mn2 +65.3 meV. In such a sum each counts as positive where it favours this order. In the model, parallel spins lie 22 meV per spin above this order, with the structure held.", "In the model this order is stable against every small turn, so no spiral, canting or other order lies lower.", "In one direction its order has next to no stiffness, since its layers or chains are hardly coupled or since couplings cancel, and a lone layer or chain of such spins never quite orders. So the Monte Carlo's figure is only an estimate: the temperature at which the order spreads across the finite sample that was simulated, or across one of its layers. Whether and where the real crystal orders would depend on its anisotropy and on quantum fluctuations, which are left out.", "The magnons are from linear spin-wave theory without anisotropy. The long waves' speed in the slowest direction couldn't be settled.", "With the same couplings, quantum spins that all had one S would have mean-field and Curie–Weiss temperatures (S + 1)/S times as large as these classical ones. But the model's moments differ in size, and if the real spins do too, no such factor holds.", "The remaining notes are on the crystal's structure and ground state.", "The crystal lies 33 meV per atom above another structure of this formula, one built by analogy with a form of NaFe₂O₄, in space group Pmmn."]}, "run_times": {"this_property": ["r²SCAN+U single point, 28 runs (spin-polarised): from 10 s (14 atoms, 100 k-points) to 70 s (28 atoms, 60 k-points) on 16 vCPUs (Intel Xeon), summing to 13 min.", "r²SCAN+U single point, 2 runs (7 atoms, 192 k-points, spin-polarised): 30 to 31 s each on 4 vCPUs (Intel Xeon).", "UppASD, classical Heisenberg Monte Carlo temperature scan with the model's ground state and spin waves (4 spins and 28 couplings per cell, supercells of some thousands of spins): 42 s on 16 vCPUs (AMD EPYC).", "Together these used 3.7 vCPU-hours."]}}